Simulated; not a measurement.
{"formula": "TiRh3", "space_group": "Pm-3m", "property": "plasma frequency and Fermi velocity", "method": {"name": "r²SCAN", "program": "The DFT code and BoltzTraP2 26.3.1", "known_error": "In our tests on 28 metals, its plasma frequencies missed the measured ones by 13% in the median and were mostly too high, most of all in the magnets Fe and FeSn, at 1.7 and 2.6 times the measured."}, "notes": ["BoltzTraP2 interpolated the bands from 140 irreducible k-points. The sums over the Fermi surface are at 300 K, without spin–orbit coupling. The plasma frequency is Drude's, unscreened. All electrons are taken to have one mean free path λ, which isn't calculated. Correlations that make electrons heavier are left out."], "caution": "The crystal's structure or ground state is in some doubt; see the notes after the results.", "values": {"plasma_frequency_eV": 6.08, "rms_fermi_velocity_1e5_m_per_s": 4.92, "resistivity_times_mean_free_path_1e-16_ohm_m2": 7.13}, "structure": {"cell": {"a": 3.821}, "sites": [["Ti", "1a", 0, 0, 0], ["Rh", "3c", 0, 0.5, 0.5]], "relaxed_in": "r²SCAN", "starting_structure": "a measured one from the Crystallography Open Database"}, "ground_state": {"method": "r²SCAN", "program": "dft", "energy_above_hull_meV_per_atom": 0, "magnetic_order": "none"}, "notes_on_the_results": {"notes": ["The remaining notes are on the crystal's structure and ground state.", "Learned potentials relaxed some other structures of this formula and put them higher, and DFT didn't calculate them, so one may still be lower."]}, "run_times": {"this_property": ["r²SCAN single point with band energies, 3 runs (4 atoms, 864 k-points): from 5 s (bands at 60 k-points) to 13 s (bands at 320 k-points) on 4 vCPUs (Intel Xeon), summing to 27 s.", "BoltzTraP2, band interpolation and Boltzmann transport, 2 runs (4 atoms, 7 bands): 13 s (60 irreducible k-points) and 16 s (140 irreducible k-points) on 4 vCPUs (AMD EPYC).", "Together these used 3.7 vCPU-minutes."]}}